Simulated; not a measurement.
{"formula": "CsPbBr3", "space_group": "Pnma", "property": "spin–orbit splittings at the band edges", "method": {"name": "r²SCAN with spin–orbit coupling", "program": "dft", "known_error": "In our tests on 11 semiconductors with no atom heavier than tellurium, r²SCAN's split-off energies were typically 5% under the measured ones (in Carrier and Wei, arXiv:cond-mat/0403409), while its gaps are usually too narrow, and its spin splittings have had only one test against measurement (Sakano et al., arXiv:1205.3005)."}, "notes": ["The bands, and so the gap, were made self-consistent with spin–orbit coupling, with no atom moved.", "The crystal has an inversion, which with time reversal keeps every level twofold, so no band's spins are split.", "The remaining notes are on the crystal's structure and ground state.", "A real form can lie above another if it is made at high pressure or temperature. DFT can also misrank two forms, as r²SCAN puts rutile above anatase, and hcp Co above bcc.", "Without spin–orbit coupling, the gap in r²SCAN+rVV10 of a halide of Tl or Pb is typically about 10% too narrow.", "With spin–orbit coupling a gap in r²SCAN+rVV10 is usually too narrow, so it needn't be nearer the real one than the gap without."], "caution": "The crystal's structure or ground state is in some doubt; see the notes after the results.", "structure": {"cell": {"a": 8.435, "b": 11.732, "c": 7.909}, "sites": [["Cs", "4c", 0.0725, 0.25, 0.4746], ["Pb", "4a", 0, 0, 0], ["Br", "4c", 0.4957, 0.25, 0.5696], ["Br", "8d", 0.196, 0.5361, 0.6892]], "relaxed_in": "r²SCAN+rVV10", "starting_structure": "a measured one from the Crystallography Open Database"}, "values": {"r²SCAN_gap_without_the_coupling_eV": 2.36, "r²SCAN_gap_with_the_coupling_eV": 1.26, "valence_top_at": "Γ", "conduction_bottom_at": "Γ", "valence_spin_splitting_meV": 0, "valence_spin_splitting_coefficient_α_eV_Å": 0, "conduction_spin_splitting_meV": 0, "conduction_spin_splitting_coefficient_α_eV_Å": 0}, "ground_state": {"method": "r²SCAN+rVV10", "program": "dft", "energy_above_hull_meV_per_atom": 14, "magnetic_order": "none"}, "notes_on_the_results": {"notes": ["Without the coupling, neither edge is a threefold level that lies clear of the other bands, so no split-off energy is given.", "The remaining notes are on the crystal's structure and ground state.", "The crystal lies 14 meV per atom above another structure of this formula, one from the Materials Project in space group Pnma too but with its atoms arranged differently."]}, "run_times": {"this_property": ["r²SCAN single point (20 atoms, 18 k-points): 16 s on 4 vCPUs (AMD EPYC).", "r²SCAN single point (20 atoms, 72 k-points): 10 s on 16 vCPUs (AMD EPYC).", "r²SCAN single point with band energies (20 atoms, 18 k-points, bands at 47 k-points): 17 s on 16 vCPUs (AMD EPYC).", "r²SCAN single point with band energies (20 atoms, 18 k-points, bands at 4 k-points): 18 s on 4 vCPUs (AMD EPYC).", "r²SCAN+SOC single point with band energies (20 atoms, 18 k-points, with a search for the band edges over many further k-points): 26 s on 16 vCPUs (AMD EPYC).", "Together these used 16 vCPU-minutes."]}}